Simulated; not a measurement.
{"formula": "La3Rh2Zn9", "space_group": "Immm", "property": "optical response and colour of a metal", "method": {"name": "r²SCAN", "program": "dft", "known_error": "In our tests on 21 metals, its reflectance near 633 nm missed the measured one by 4 percentage points in the median, but by 19 to 28 in copper, TiN and AuAl₂, and in an earlier test by 38 in VN."}, "notes": ["The spectrum is that of independent particles, without local fields or spin–orbit coupling. The free electrons' damping isn't calculated, but taken as 0.1 eV. The transitions between bands are smeared by 0.1 eV, and their lifetimes, which would smooth peaks and dips, are left out.", "A reflectance is a flat surface's at normal incidence, and the colour is that of its mirror reflection in daylight. They and ε are means over polarisations. The film is free-standing and has that mean ε, and the sunlight is AM1.5G. The sphere is far smaller than the wavelength, and a value for a range is a mean over photon energy.", "r²SCAN misplaces the f levels of La, so the transitions from or to them are unreliable.", "The lowest plasmon is taken as the first energy at which ε₁ rises through zero with an ε₂ under 2, or under 5 if that zero is sharp. The strongest peak of energy loss can lie far higher. Over 8 eV ε₁ often grazes zero, so the plasmon can be many eV wide, and another zero could have counted. Its energy hasn't been tested against measurement."], "structure": {"cell": {"a": 4.429, "b": 9.325, "c": 12.763}, "sites": [["La", "2a", 0, 0, 0], ["La", "4i", 0, 0, 0.3058], ["Rh", "4h", 0, 0.186, 0.5], ["Zn", "2d", 0.5, 0, 0.5], ["Zn", "8l", 0, 0.2838, 0.1202], ["Zn", "8l", 0, 0.3535, 0.3396]], "relaxed_in": "r²SCAN", "starting_structure": "a calculated one from the Alexandria database"}, "values": {"unscreened_plasma_energy_of_free_electrons_eV": 3.43, "least_unscreened_plasma_energy_over_polarisations_eV": 2.67, "polarisation_of_plasmon_and_onset": "along a", "lowest_plasmon_eV": 12.84, "interband_onset_eV": null, "reflectance_percent": {"450 nm": 55, "550 nm": 59, "633 nm": 63, "650 nm": 64}, "permittivity_at_633_nm": {"ε1": -8.7, "ε2": 15}, "interband_ε2": {"0.5 eV": 111, "0.75 eV": 70, "1 eV": 46, "1.25 eV": 33, "1.5 eV": 25, "2 eV": 15, "3 eV": 10, "5 eV": 6.5}, "plasmonic_quality_−ε1/ε2_at_633_nm": 0.57, "colour_CIELAB": {"L*": 81, "a*": 1, "b*": 4, "C*": 4}, "sunlight_absorbed_by_an_opaque_piece_percent": 34, "daylight_through_a_10_nm_film_percent": 29, "width_of_hyperbolic_range_eV": 0.0, "absorption_of_a_small_sphere_in_water_um2_per_um3": {"400 to 700 nm": 20, "700 to 1350 nm": 4.3}, "mean_interband_ε2_from_800_to_2500_nm": 52}, "ground_state": {"method": "r²SCAN", "program": "dft", "energy_above_hull_meV_per_atom": 65, "magnetic_order": "none"}, "notes_on_the_results": {"notes": ["The free electrons' plasma energy is 3.43 eV (4.0 along a, 2.7 along b and 3.4 along c). The plasmon is given for light polarised along a, where the crystal conducts best. That polarisation's ε₁ first rises through zero at 3.98 eV, but with an ε₂ of 5.8 that is too damped to count as a plasmon. The lowest zero that is sharp, or has little loss, is the plasmon at 12.84 eV.", "For light polarised along a, the ε₂ of the transitions between bands is already over 1 at 0.3 eV, the lowest energy that is looked at, so no onset is given. A clear window, in which it stays under 1 just above the plasmon, is looked for only where the plasmon lies under 5 eV.", "At 633 nm, by axis, ε is −7.0 + 15i along a, −5.7 + 17i along b and −13 + 15i along c. Depending on the polarisation, it reflects 60% along a, 58% along b and 71% along c, a contrast of 12 points by the unrounded values.", "The absorption of a small sphere of it in water has no strong, clear peak between 0.5 and 5 eV, but rises to 75 μm² per μm³ by 5 eV. The sphere's plasmon needs ε₁ near −3.5 and a small ε₂.", "From 3.99 eV to 4.60 eV, ε₁ is negative for one polarisation and positive for another. But to count as hyperbolic it has to be larger in size than ε₂ in both, and no such range is 0.05 eV wide. Within that stretch it comes nearest at 4.32 eV, where ε is 1.5 + 7.0i along a, −2.2 + 7.5i along b and −2.1 + 6.3i along c."]}, "run_times": {"this_property": ["r²SCAN single point with independent-particle optics (14 atoms, 288 k-points, 144-point k-mesh for the optics, 212 bands, k·p interpolation between the k-points): 62 s on 16 vCPUs (Intel Xeon)."]}}